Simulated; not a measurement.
{"formula": "Sr2Pt6GeAs", "space_group": "C2/m", "property": "electric field gradients and quadrupole couplings", "method": {"name": "r²SCAN", "program": "dft", "known_error": "In our tests on 74 crystals, 83 quadrupole couplings of various elements lay typically 10% from the measured ones, and within 25% four times in five, though small ones can be far off."}, "notes": ["The gradients are for atoms at rest. Vzz is the tensor's principal value of largest size. A coupling is the size of eQVzz/h, for the isotope's tabulated quadrupole moment Q (Stone, IAEA, INDC(NDS)-0833, 2021). A site's number counts its element's sites in the structure's order.", "Spin–orbit coupling is left out, which can move the gradients at and beside Pt. In our tests it moved some heavy elements' by next to nothing, and Bi's in Bi₂Se₃ by over half."], "caution": "Some of these results are doubtful; see the notes after them.", "values": {"sites": {"Sr": {"Vzz_1e21_V_per_m2": 1.42, "asymmetry": 0.31, "isotope": "87Sr", "quadrupole_coupling_size_MHz": 10.5, "highest_NQR_line_MHz": 1.73}, "Pt1": {"Vzz_1e21_V_per_m2": null}, "Pt2": {"Vzz_1e21_V_per_m2": null}, "Ge": {"Vzz_1e21_V_per_m2": -8.84, "asymmetry": 0.12, "isotope": "73Ge", "quadrupole_coupling_size_MHz": 41.9, "highest_NQR_line_MHz": 6.98}, "As": {"Vzz_1e21_V_per_m2": 3.42, "asymmetry": 0.19, "Vzz_axis": "at 60° to its shortest bond (to Pt)", "isotope": "75As", "quadrupole_coupling_size_MHz": 25.7, "highest_NQR_line_MHz": 12.9}}}, "structure": {"cell": {"a": 12.235, "b": 5.598, "c": 8.181, "beta": 131.55}, "sites": [["Sr", "4i", 0.2538, 0, 0.8013], ["Pt", "4i", 0.2487, 0, 0.3678], ["Pt", "8j", 0.0247, 0.2473, 0.2772], ["Ge", "2a", 0, 0, 0], ["As", "2d", 0, 0.5, 0.5]], "relaxed_in": "r²SCAN", "starting_structure": "a calculated one from the Alexandria database"}, "ground_state": {"method": "r²SCAN", "program": "dft", "energy_above_hull_meV_per_atom": 86, "magnetic_order": "none"}, "notes_on_the_results": {"notes": ["In 10²¹ V/m², Vzz comes out as −15.9 (asymmetry 0.16) at Pt1 and −15.4 (asymmetry 0.24) at Pt2. That isn't given as a value, since it's what is left of large parts that cancel, on which our codes have disagreed.", "By Löwdin's projections, As's p orbital along the axis of Vzz holds 1.19 electrons, and the two across it 1.21 each on average. These counts move charge from anions to cations, so they compare only between sites with like neighbours, and to about 0.03 electron. In our tests an imbalance of under 0.2 electron followed the gradient poorly.", "At Sr and Ge, a coarser mesh of k-points may change the gradient by up to a quarter, or by 0.04 × 10²¹ V/m² where it is small."]}, "run_times": {"this_property": ["r²SCAN single point with electric field gradients, 2 runs (10 atoms): 29 s (1,008 k-points) and 64 s (2,025 k-points) on 16 vCPUs (Intel Xeon).", "r²SCAN single point (10 atoms, 486 k-points): 21 s on 16 vCPUs (AMD EPYC).", "Together these used 30 vCPU-minutes."]}}